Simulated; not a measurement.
{"formula": "Fe3TiV2(PO4)6", "space_group": "P1", "property": "orbital make-up of the electronic states", "method": {"name": "r²SCAN+U (U = 2.5 eV on Fe, 1.4 eV on Ti and 1 eV on V), with Löwdin's projections of the states", "program": "our DFT code", "known_error": "In our tests on eleven compounds of Cr to Ni, VASP's U, which acts on other orbitals than our DFT code's, gave the d states 1 to 9 points more of the valence edge, in one made the lowest empty state another band's, and moved the d states' centre up by up to 0.4 eV and the anion's p down by up to 0.6 in the five where those were compared, while another choice of orbitals often changes a share by 10 to 60% of itself."}, "notes": ["Our DFT code projects the states on free atoms' orbitals, made orthogonal by Löwdin's method, and our own script averages over energy, so counts and shares are approximate.", "A shell's centre is the mean energy of the middle 80% of its filled states, over all its element's atoms, and its marks are the means around their 10% and 90% points. Its count includes its share of the bonds, so a formally empty shell has one too.", "What a shell has below the lowest energy that is counted, as in the 2s bands of N, O and F, is left out, so its count can be short.", "Energies are from the valence-band top, and states are counted down to −12 eV. A shell may have gaps between its marks, so its centre is a mean and needn't be a level. Weight in a distant band can pull a mark far out, and the centre too.", "The U lowers the filled states of the shell that it acts on and raises the empty ones, so these figures depend on its size.", "The shares of the highest filled and the lowest empty state are means over any states that are degenerate with them. Those within 0.3 eV can differ, since a flatter band nearby can outweigh that state.", "The rest of the states lies in shells that aren't named, such as most elements' outer s, or in no orbital, as between the atoms. Most metals' empty p shells aren't projected on, so their neighbours' counts and shares take in part of that weight.", "The remaining notes are on the crystal's structure and ground state.", "In our tests on oxides, the gap in r²SCAN with a U missed measured ones by 0.5 eV on average, and was about as often too wide as too narrow.", "r²SCAN+U can choose the wrong magnetic order, or give one to a crystal that really has none.", "With a U, an order of the d orbitals can distort a crystal far more than it really does."], "caution": "The crystal's structure or ground state is in some doubt; see the notes after the results.", "structure": {"cell": {"a": 8.386, "b": 8.403, "c": 8.433, "alpha": 61.19, "beta": 61.25, "gamma": 61.38}, "sites": [["Fe", "1a", 0, 0, 0], ["Fe", "1a", 0.2122, 0.2094, 0.2077], ["Fe", "1a", 0.7102, 0.7076, 0.7043], ["Ti", "1a", 0.4983, 0.4981, 0.4956], ["V", "1a", 0.3543, 0.353, 0.351], ["V", "1a", 0.8549, 0.853, 0.851], ["P", "1a", 0.105, 0.8094, 0.3991], ["P", "1a", 0.3078, 0.6058, 0.8964], ["P", "1a", 0.4027, 0.1037, 0.8083], ["P", "1a", 0.6077, 0.8997, 0.3046], ["P", "1a", 0.8122, 0.4021, 0.102], ["P", "1a", 0.8996, 0.3055, 0.604], ["O", "1a", 0.0404, 0.8448, 0.2419], ["O", "1a", 0.0979, 0.2879, 0.4496], ["O", "1a", 0.1071, 0.7623, 0.9014], ["O", "1a", 0.1785, 0.9629, 0.3555], ["O", "1a", 0.2459, 0.0363, 0.8452], ["O", "1a", 0.2621, 0.6076, 0.421], ["O", "1a", 0.2912, 0.4504, 0.0939], ["O", "1a", 0.3588, 0.177, 0.9609], ["O", "1a", 0.3611, 0.533, 0.7357], ["O", "1a", 0.4239, 0.2601, 0.6063], ["O", "1a", 0.4516, 0.0969, 0.2871], ["O", "1a", 0.4607, 0.6811, 0.8525], ["O", "1a", 0.5349, 0.7379, 0.3576], ["O", "1a", 0.604, 0.9451, 0.796], ["O", "1a", 0.6094, 0.4243, 0.2572], ["O", "1a", 0.6799, 0.8574, 0.4584], ["O", "1a", 0.7391, 0.3579, 0.5307], ["O", "1a", 0.7662, 0.904, 0.1069], ["O", "1a", 0.8022, 0.6021, 0.9412], ["O", "1a", 0.8493, 0.2453, 0.0357], ["O", "1a", 0.8554, 0.4586, 0.6782], ["O", "1a", 0.9026, 0.1061, 0.7626], ["O", "1a", 0.945, 0.7976, 0.5975], ["O", "1a", 0.9649, 0.3593, 0.1756]], "relaxed_in": "r²SCAN+U (U = 2.5 eV on Fe, 1.4 eV on Ti and 1 eV on V)", "starting_structure": "a calculated one from the Materials Project"}, "values": {"filled_shells": {"Fe 3d": {"electrons_per_atom": 5.6, "centre_eV": -7.53, "lower_mark_eV": -9.6, "upper_mark_eV": -3.6}, "Ti 3d": {"electrons_per_atom": 1.9, "centre_eV": -6.03, "lower_mark_eV": -9.3, "upper_mark_eV": -3.1}, "V 3d": {"electrons_per_atom": 3.2, "centre_eV": -2.03, "lower_mark_eV": -6.9, "upper_mark_eV": -0.1}, "P 3p": {"electrons_per_atom": 1.0, "centre_eV": -7.24, "lower_mark_eV": -8.9, "upper_mark_eV": -4.4}, "O 2p": {"electrons_per_atom": 5.1, "centre_eV": -5.01, "lower_mark_eV": -8.9, "upper_mark_eV": -2.5}}, "shares_within_0.3_eV_of_the_valence_band_top_percent": {"V 3d": 88, "O 2p": 8, "Fe 3d": 1, "Ti 3d": 1, "the rest": 1}, "shares_within_0.3_eV_of_the_conduction_band_bottom_percent": {"V 3d": 83, "O 2p": 11, "Fe 3d": 3, "P 3p": 1, "the rest": 1}, "shares_of_the_highest_filled_state_percent": {"V 3d": 88, "O 2p": 10, "Fe 3d": 1, "Ti 3d": 1, "the rest": 1}, "shares_of_the_lowest_empty_state_percent": {"V 3d": 84, "O 2p": 10, "Fe 3d": 3, "P 3p": 1, "the rest": 1}}, "ground_state": {"method": "r²SCAN+U", "program": "our DFT code", "energy_above_hull_meV_per_atom": 45, "magnetic_order": "ferrimagnetic", "kind_of_order_is_decided_in_this_method": false}, "notes_on_the_results": {"notes": ["The remaining notes are on the crystal's structure and ground state.", "The crystal's structure is within 0.1 Å of space group R3.", "The crystal's relaxation began in space group R3 with 36 atoms in the primitive cell, and didn't keep that symmetry.", "The magnetic order is undecided, since the lowest states are too close to rank with confidence.", "The electrons with a U may settle in several states, and this is the lowest that a search found in this cell."]}, "run_times": {"this_property": ["Our DFT code, r²SCAN+U single point with density of states (36 atoms, 5×5×5 k-mesh, 8×8×8 k-mesh for the density of states, spin-polarised): 12 min on 16 vCPUs (AMD EPYC)."]}}